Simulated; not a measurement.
{"subject": "Diffusion of one Co adatom on Co(0001) with a quarter monolayer of O", "series": ["Adatoms on Co(0001) with a quarter monolayer of O, in which the adatom changes", "Co adatoms on Co(0001), with a quarter monolayer of an adsorbate, in which the adsorbate changes"], "substrate": "The cell has Co₆₄O₄ and one adatom, in 10.06 × 10.06 Å at 60°, and is 23.2 Å high. It was cut from the hcp crystal (a = 2.516 Å in RPBE, and r²SCAN+rVV10's c/a of 1.626), with close-packed rows along x, and its lowest 32 atoms are held. The added element's arrangement is a chosen model, p(2×2) and begun in the hcp hollows, and wasn't compared with others, such as mixed, clustered or misfitted ones. In RPBE the slab's moments of over 0.3 μB are all parallel. The clean slab was relaxed in each semilocal method, also from one random shake, which found nothing lower by over 0.02 eV. No other reconstruction was tried, whatever the real face does.", "method": {"RPBE": "Plane-wave PAW in the DFT code, with a cutoff of 510 eV (the middle of a smooth one), 3 × 3 k-points centred on Γ, Gaussian smearing of 0.15 eV extrapolated to zero, and a dipole correction. Spin is collinear, with a free moment. Each site and saddle is converged to 0.03 eV/Å on DFT's own forces, and each saddle's DFT curvature along its path is negative or nearly zero, unless a doubt says otherwise. Forces had an SCF tolerance of 1e-6 eV an atom, which is looser than the default. Each energy had the default, and the program's search for lower electronic states. In a magnetic slab that search keeps the order of the slab's moments.", "r²SCAN+rVV10": "Converged in the same way at its own lattice constant (-2.1%), with a cutoff of 570 eV. Its points began at RPBE's, and it had no search of its own for other sites or paths.", "search": "The learned potential PET-MAD-S v1.6.0, corrected to this case's 235 RPBE points, proposed the structures. From 9 unlike places it found 36 sites and traced 203 paths between sites. Exchange with the surface's atoms isn't covered. Every energy here is DFT's, but which sites a saddle joins, and the stability of each point in other directions, rest on that corrected potential.", "left_out": "The energies have no zero-point or thermal part, and no spin–orbit coupling. The cell is neutral, and the surface has no defects but those named."}, "known_errors": ["No measurement on a strained, capped, alloyed or partly covered metal was compared. Against 87 measured barriers on flat faces, mostly of metals, r²SCAN+rVV10's median error is 26% (0.08 eV), more often too high than too low, which misses our mark of 20%. Between cases that share an adatom or a substrate and differ by over 0.1 eV, it has the right order in 169 of 186 pairs, with a mean error of 47% of the mean difference. The measurements have errors too, and those of different laboratories sometimes differ severalfold. On the 67 that all three have, the median errors are 25% in r²SCAN+rVV10, 26% in PBEsol and 19% in RPBE.", "Against 26 measured adsorption energies of metal atoms, nearly all on metals, r²SCAN+rVV10's median error is 26% (0.53 eV; always guessing the measured median gives 15%), and it binds too strongly in 21. That misses our mark of 10%.", "A harder search from other starts, begun on another potential, was made for 24 random cases of this sort. It changed none of 31 barriers by over 0.03 eV, and 2 more had a value in only one of the searches. Rearranged structures are only met by chance, and it met one over 0.1 eV below the usual search's lowest in 1 of those cases. In one its lowest site was 1.6 eV (20%) higher.", "In 15 random cases on flat metals, two more layers with a finer k-mesh and more vacuum changed barriers by a mean of 0.01 eV (2% of their mean size) and at most 0.03 eV, and adsorption energies by a mean of 0.04 eV (1% or less of their mean size) and at most 0.14 eV. In 1 case the larger cell gave no barrier. In one more the two cells' lowest sites were unlike structures, 2.8 eV apart.", "In 11 random cases on flat metals, a wider cell changed barriers by a mean of 0.01 eV (3% of their mean size) and at most 0.07 eV, and adsorption energies by a mean of 0.04 eV (1% of their mean size) and at most 0.11 eV. In one more the two cells' lowest sites were unlike structures, 1.1 eV apart."], "meanings": "An adsorption energy is from the clean slab and the free atom, and is negative where the atom binds. A barrier for hopping is the highest saddle on the lowest route that was found from the adatom's lowest site to a copy of it, less that site's energy. A structure counts as rearranged, and not as a site, if an atom of the slab has left its place, or if the adatom lies over 2 Å below where it would touch the slab from above (by covalent radii). The capping O isn't counted in that height, so a site may lie between the caps or under them. At a site the O may have moved to the next hollow, but not off the slab.", "doubts": ["Some of these results are doubtful; see the notes after them."], "energies_eV": {"barrier for hopping, in the easiest direction": {"RPBE": 0.423, "r²SCAN+rVV10": 0.688}, "adsorption energy": {"RPBE": -3.23, "r²SCAN+rVV10": -4.119}}, "rates_per_second": {"about": "At 25, 100, 250 and 400 °C, for crossing one copy of that saddle from the site that its barrier counts from, by transition-state theory with no tunnelling or recrossing. The prefactors haven't been checked against measurements, and an error of 0.1 eV in a barrier changes a rate 49-fold at 25 °C and 5.6-fold at 400 °C.", "hopping, in the easiest direction": {"prefactor": "6.2e12, 7.8e12, 1.1e13, 1.4e13 (assumed to be kT/h, so these rates may be tenfold off or more)", "RPBE": "4.4e5, 1.5e7, 9.2e8, 9.5e9", "r²SCAN+rVV10": "1.5e1, 4.0e3, 2.6e6, 9.9e7"}}, "routes_in_RPBE": {"barrier for hopping, in the easiest direction": "Routes of this height span the whole plane. On the corrected potential one of them has 8 moves, of 0.0, 1.3, 0.2, 1.0, 0.2, 1.4, 0.0 and 1.1 Å, and advances by (2.5, 4.3) Å. A move of under 0.3 Å is the surface's own rearrangement, such as a dimer's flip."}, "sites_and_saddles_in_RPBE": {"lowest site": {"nearest_neighbours_A": "1 O at 1.86, 1 O at 1.90, 1 Co at 2.28, 1 Co at 2.29, 1 Co at 2.62", "height_over_the_clean_slab's_outermost_atom_A": 0.58, "most_displaced_atom_of_the_slab": "O, by 1.48 Å, with its neighbours 1 Co at 1.86, 1 Co at 1.97, 1 Co at 1.99, 1 Co at 2.16 Å", "adatom's_Bader_charge_e": 0.69, "adatom's_Hirshfeld_moment_muB_along_the_top_layer's": 1.98, "change_in_the_work_function_eV": -0.52, "atoms_around_the_adatom_A": "Co 0.00 0.00 0.00; O -1.80 0.40 -0.27; O 1.85 -0.30 -0.34; Co -0.57 1.22 -1.84; Co 0.76 -1.15 -1.82; Co -1.78 -1.04 -1.62; Co 1.94 1.18 -1.65; Co -3.06 1.14 -1.62; Co -0.55 -3.20 -1.71; Co 3.24 -1.02 -1.65; Co -0.55 -0.31 -3.73; Co 0.75 3.34 -1.70; O -0.55 4.08 -0.57; Co -1.83 3.35 -1.72; Co 1.98 -3.22 -1.82"}, "saddle of the hop": {"energy_over_the_lowest_site_eV": 0.423, "place": "0.4 Å from an fcc hollow (above no atom of the second layer)", "nearest_neighbours_A": "1 O at 1.87, 1 Co at 2.23, 1 Co at 2.38, 1 Co at 2.50", "height_over_the_clean_slab's_outermost_atom_A": 0.59, "most_displaced_atom_of_the_slab": "O, by 0.66 Å", "adatom's_Bader_charge_e": 0.45, "adatom's_Hirshfeld_moment_muB_along_the_top_layer's": 2.06, "change_in_the_work_function_eV": -0.52, "adatom's_rough_share_of_the_motion_along_the_path": 0.41, "atoms_around_the_adatom_A": "Co 0.00 0.00 0.00; O -1.85 0.03 -0.22; Co -0.10 -1.15 -1.90; Co 1.08 1.14 -1.79; Co -1.42 1.20 -1.67; Co 2.32 -1.04 -1.64; Co -2.66 -1.03 -1.64; O 3.68 -0.30 -0.56; Co -0.18 3.32 -1.71; Co 1.11 -3.20 -1.71; Co 1.13 -0.31 -3.76; Co -1.41 -3.20 -1.83; Co -1.42 -0.30 -3.74; Co 3.62 1.18 -1.71; Co -0.16 1.87 -3.73"}, "other site 1": {"energy_over_the_lowest_site_eV": 0.212, "nearest_neighbours_A": "1 O at 1.86, 1 O at 1.89, 1 Co at 2.28, 1 Co at 2.29, 1 Co at 2.63", "height_over_the_clean_slab's_outermost_atom_A": 0.57, "most_displaced_atom_of_the_slab": "O, by 1.51 Å, with its neighbours 1 Co at 1.86, 2 Co at 1.98, 1 Co at 2.13 Å", "adatom's_Bader_charge_e": 0.68, "adatom's_Hirshfeld_moment_muB_along_the_top_layer's": 1.97, "change_in_the_work_function_eV": -0.48, "atoms_around_the_adatom_A": "Co 0.00 0.00 0.00; O -1.79 0.41 -0.28; O 1.83 -0.33 -0.33; Co 0.75 -1.19 -1.80; Co -0.58 1.29 -1.80; Co -1.80 -1.06 -1.60; Co 1.88 1.15 -1.66; Co -3.05 1.11 -1.64; Co -0.57 -3.21 -1.82; Co -0.56 -0.32 -3.70; Co 3.22 -1.04 -1.65; Co 0.71 3.32 -1.69"}, "other site 2": {"energy_over_the_lowest_site_eV": 0.226, "nearest_neighbours_A": "1 O at 1.86, 1 O at 1.89, 2 Co at 2.29, 1 Co at 2.63", "height_over_the_clean_slab's_outermost_atom_A": 0.57, "most_displaced_atom_of_the_slab": "O, by 1.49 Å, with its neighbours 1 Co at 1.86, 1 Co at 1.98, 1 Co at 1.99, 1 Co at 2.14 Å", "adatom's_Bader_charge_e": 0.68, "adatom's_Hirshfeld_moment_muB_along_the_top_layer's": 1.97, "change_in_the_work_function_eV": -0.47, "atoms_around_the_adatom_A": "Co 0.00 0.00 0.00; O -1.25 1.34 -0.28; O 1.19 -1.43 -0.33; Co -1.40 -0.15 -1.80; Co 1.40 -0.08 -1.81; Co 0.02 2.08 -1.60; Co -0.06 -2.22 -1.64; Co -2.48 2.07 -1.66; Co 2.49 2.09 -1.81; Co 0.00 0.63 -3.70; Co 2.47 -2.32 -1.66; Co -2.52 -2.33 -1.82; Co 3.79 -0.04 -1.69; Co -3.80 -0.11 -1.71"}, "other site 3": {"energy_over_the_lowest_site_eV": 0.264, "nearest_neighbours_A": "1 O at 1.91, 1 Co at 2.24, 1 Co at 2.31, 1 Co at 2.68", "height_over_the_clean_slab's_outermost_atom_A": 0.59, "most_displaced_atom_of_the_slab": "O, by 1.42 Å, with its neighbours 1 Co at 1.91, 1 Co at 1.95, 1 Co at 2.00, 1 Co at 2.06 Å", "adatom's_Bader_charge_e": 0.41, "adatom's_Hirshfeld_moment_muB_along_the_top_layer's": 2.14, "change_in_the_work_function_eV": -0.56, "atoms_around_the_adatom_A": "Co 0.00 0.00 0.00; O -1.82 0.46 -0.36; Co 0.72 -1.06 -1.84; Co -0.61 1.32 -1.79; Co -1.86 -0.99 -1.65; Co 1.82 1.16 -1.70; Co -0.61 -3.11 -1.81; Co 3.12 -0.98 -1.69; Co -3.11 1.20 -1.70; Co -0.62 -0.25 -3.73; Co 0.62 3.39 -1.72; Co 1.90 -3.12 -1.71"}}, "clean_surface": {"work_function_eV": {"RPBE": 5.34, "r²SCAN+rVV10": 5.63}, "top_layer's_d_band_centre_from_the_Fermi_level_eV": {"RPBE": {"Co": -1.46}}, "largest_Hirshfeld_moment_of_an_atom_muB": {"RPBE": 1.83, "r²SCAN+rVV10": 1.89}}, "free_atom": {"moment_muB": {"RPBE": 3.0, "r²SCAN+rVV10": 3.0}}, "notes_on_the_results": {"doubts": ["The search in RPBE stopped at its limit of paths or time, with rival routes untraced, so a barrier may be too high, and the direction that is called the easiest is only the easiest that was found."]}, "run_times": ["r²SCAN+rVV10 relaxation of a bulk metal in the DFT code (2 atoms): 14 s on 8 vCPUs (AMD EPYC).", "r²SCAN+rVV10 relaxation of a clean slab (68 atoms): 439 s on 16 vCPUs (AMD EPYC).", "RPBE relaxation of a bulk metal in the DFT code (2 atoms): 13 s on 8 vCPUs (AMD EPYC).", "RPBE relaxation of a clean slab, 2 runs (68 atoms): 56 to 836 s each on 16 vCPUs (AMD EPYC, Intel Xeon).", "search for sites and paths on the learned potential PET-MAD-S v1.6.0 (69 atoms): 4,740 s on 8 vCPUs (AMD EPYC).", "RPBE single points that steer the search in the DFT code, 53 runs (69 atoms): 108 to 662 s each on 16 vCPUs (AMD EPYC, AMD EPYC 9755, Intel Xeon, Intel Xeon 6975P-C, Intel Xeon Platinum 8488C).", "search for sites and paths on the learned potential PET-MAD-S v1.6.0, corrected to the DFT points so far, 12 runs (69 atoms): 1,344 to 9,329 s each on 16 vCPUs (AMD EPYC, Intel Xeon).", "RPBE points that settle a minimum, and its search for lower states, in the DFT code, 11 runs (69 atoms): 254 to 977 s each on 16 vCPUs (AMD EPYC, Intel Xeon, Intel Xeon 6975P-C).", "RPBE points that settle a saddle, and its search for lower states, in the DFT code, 14 runs (69 atoms): 375 to 3,313 s each on 16 vCPUs (AMD EPYC, AMD EPYC 9755, Intel Xeon, Intel Xeon 6975P-C).", "RPBE single points that steer the search in the DFT code, 4 runs (69 atoms): 14 to 17 s each on one H100.", "RPBE points that settle a saddle, and its search for lower states, in the DFT code, 2 runs (69 atoms): 42 to 49 s each on one H100.", "RPBE points that settle a minimum, and its search for lower states, in the DFT code (69 atoms): 33 s on one H100.", "RPBE single point of a clean slab, with the search for lower states, in the DFT code (68 atoms): 517 s on 16 vCPUs (Intel Xeon).", "RPBE states of a free atom in the DFT code (1 atoms): 26 s on 8 vCPUs (AMD EPYC).", "r²SCAN+rVV10 single point of a clean slab, with the search for lower states, in the DFT code (68 atoms): 590 s on 16 vCPUs (Intel Xeon 6975P-C).", "r²SCAN+rVV10 states of a free atom in the DFT code (1 atoms): 275 s on 8 vCPUs (AMD EPYC).", "r²SCAN+rVV10 points that settle a minimum, and its search for lower states, in the DFT code, 3 runs (69 atoms): 59 to 98 s each on one H100.", "r²SCAN+rVV10 points that settle a saddle, and its search for lower states, in the DFT code, 4 runs (69 atoms): 61 to 84 s each on one H100."]}